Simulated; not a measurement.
{"formula": "C12H10Cl3NO3S", "space_group": "P2_1/m", "property": "electric field gradients and quadrupole couplings", "method": {"name": "r²SCAN+rVV10", "program": "dft", "known_error": "In our tests on 74 crystals, 83 quadrupole couplings of various elements lay typically 10% from the measured ones, and within 25% four times in five, though small ones can be far off."}, "notes": ["The gradients are for atoms at rest. Vzz is the tensor's principal value of largest size. A coupling is the size of eQVzz/h, for the isotope's tabulated quadrupole moment Q (Stone, IAEA, INDC(NDS)-0833, 2021). A site's number counts its element's sites in the structure's order.", "Our tests had no ²H, and no ¹⁴N in a molecule. Where water or a CH₃, NH₃ or NH₄ group turns, a measured coupling is an average, and can be far smaller.", "The remaining notes are on the crystal's structure and ground state.", "In a crystal of molecules, the gap in r²SCAN+rVV10 was typically 35 to 45% narrower than by G₀W₀ in our tests."], "caution": "Some of these results are doubtful; see the notes after them.", "structure": {"cell": {"a": 9.762, "b": 6.541, "c": 10.756, "beta": 95.49}, "sites": [["C", "2e", -0.0054, 0.25, 0.03], ["C", "2e", 0.0564, 0.25, 0.9189], ["C", "2e", 0.2897, 0.25, 0.3848], ["C", "2e", 0.3476, 0.25, 0.2715], ["C", "2e", 0.3699, 0.25, 0.4983], ["C", "2e", 0.4897, 0.25, 0.2723], ["C", "2e", 0.5121, 0.25, 0.4981], ["C", "2e", 0.5712, 0.25, 0.3858], ["C", "2e", 0.7727, 0.25, 0.9151], ["C", "2e", 0.8322, 0.25, 0.8031], ["C", "2e", 0.8525, 0.25, 0.0291], ["C", "2e", 0.9747, 0.25, 0.8054], ["H", "2e", 0.0577, 0.25, 0.1184], ["H", "2e", 0.2833, 0.25, 0.1838], ["H", "2e", 0.3233, 0.25, 0.5855], ["H", "2e", 0.5363, 0.25, 0.1848], ["H", "2e", 0.5764, 0.25, 0.5859], ["H", "2e", 0.7702, 0.25, 0.7142], ["H", "2e", 0.8056, 0.25, 0.1162], ["H", "2e", 0.9605, 0.25, 0.6138], ["H", "4f", 0.0992, 0.1215, 0.6805], ["O", "2e", 0.8094, 0.25, 0.5138], ["O", "4f", 0.2155, 0.5656, 0.6851], ["N", "2e", 0.0364, 0.25, 0.6881], ["S", "2e", 0.752, 0.25, 0.3834], ["Cl", "2e", 0.1112, 0.25, 0.3832], ["Cl", "2e", 0.2335, 0.25, 0.9223], ["Cl", "2e", 0.5948, 0.25, 0.9115]], "relaxed_in": "r²SCAN+rVV10", "starting_structure": "a measured one from the Crystallography Open Database"}, "values": {"sites": {"C1": {"Vzz_1e21_V_per_m2": 2.51, "asymmetry": 0.28}, "C2": {"Vzz_1e21_V_per_m2": -3.01, "asymmetry": 0.92}, "C3": {"Vzz_1e21_V_per_m2": -3.7, "asymmetry": 0.65}, "C4": {"Vzz_1e21_V_per_m2": 2.47, "asymmetry": 0.23}, "C5": {"Vzz_1e21_V_per_m2": 2.62, "asymmetry": 0.27}, "C6": {"Vzz_1e21_V_per_m2": 3.02, "asymmetry": 0.1}, "C7": {"Vzz_1e21_V_per_m2": 2.98, "asymmetry": 0.11}, "C8": {"Vzz_1e21_V_per_m2": -2.01, "asymmetry": 0.38}, "C9": {"Vzz_1e21_V_per_m2": -3.4, "asymmetry": 0.67}, "C10": {"Vzz_1e21_V_per_m2": 2.37, "asymmetry": 0.3}, "C11": {"Vzz_1e21_V_per_m2": 2.86, "asymmetry": 0.31}, "C12": {"Vzz_1e21_V_per_m2": -2.48, "asymmetry": 0.65}, "H1": {"Vzz_1e21_V_per_m2": 2.87, "asymmetry": 0.07, "isotope": "2H", "quadrupole_coupling_size_MHz": 0.198, "highest_NQR_line_MHz": 0.152}, "H2": {"Vzz_1e21_V_per_m2": 2.89, "asymmetry": 0.07, "isotope": "2H", "quadrupole_coupling_size_MHz": 0.2, "highest_NQR_line_MHz": 0.154}, "H3": {"Vzz_1e21_V_per_m2": 2.88, "asymmetry": 0.09, "isotope": "2H", "quadrupole_coupling_size_MHz": 0.199, "highest_NQR_line_MHz": 0.153}, "H4": {"Vzz_1e21_V_per_m2": 2.84, "asymmetry": 0.07, "isotope": "2H", "quadrupole_coupling_size_MHz": 0.196, "highest_NQR_line_MHz": 0.15}, "H5": {"Vzz_1e21_V_per_m2": 2.92, "asymmetry": 0.05, "isotope": "2H", "quadrupole_coupling_size_MHz": 0.202, "highest_NQR_line_MHz": 0.154}, "H6": {"Vzz_1e21_V_per_m2": 2.8, "asymmetry": 0.08, "isotope": "2H", "quadrupole_coupling_size_MHz": 0.194, "highest_NQR_line_MHz": 0.149}, "H7": {"Vzz_1e21_V_per_m2": 2.79, "asymmetry": 0.08, "isotope": "2H", "quadrupole_coupling_size_MHz": 0.193, "highest_NQR_line_MHz": 0.148}, "H8": {"Vzz_1e21_V_per_m2": 2.52, "asymmetry": 0.08, "isotope": "2H", "quadrupole_coupling_size_MHz": 0.174, "highest_NQR_line_MHz": 0.134}, "H9": {"Vzz_1e21_V_per_m2": 2.27, "asymmetry": 0.05, "isotope": "2H", "quadrupole_coupling_size_MHz": 0.157, "highest_NQR_line_MHz": 0.12}, "O1": {"Vzz_1e21_V_per_m2": 12.5, "asymmetry": 0.19, "isotope": "17O", "quadrupole_coupling_size_MHz": 7.71, "highest_NQR_line_MHz": 2.3}, "O2": {"Vzz_1e21_V_per_m2": 12.5, "asymmetry": 0.17, "isotope": "17O", "quadrupole_coupling_size_MHz": 7.76, "highest_NQR_line_MHz": 2.31}, "N": {"Vzz_1e21_V_per_m2": 3.46, "asymmetry": 0.03, "isotope": "14N", "quadrupole_coupling_size_MHz": 1.71, "highest_NQR_line_MHz": 1.29}, "S": {"Vzz_1e21_V_per_m2": -1.43, "asymmetry": 0.08, "isotope": "33S", "quadrupole_coupling_size_MHz": 2.39, "highest_NQR_line_MHz": 1.2}, "Cl1": {"Vzz_1e21_V_per_m2": 34.2, "asymmetry": 0.09, "Vzz_axis": "along a (towards a neighbouring C)", "isotope": "35Cl", "quadrupole_coupling_size_MHz": 67.6, "highest_NQR_line_MHz": 33.8}, "Cl2": {"Vzz_1e21_V_per_m2": 36.5, "asymmetry": 0.09, "Vzz_axis": "along a (towards a neighbouring C)", "isotope": "35Cl", "quadrupole_coupling_size_MHz": 72.1, "highest_NQR_line_MHz": 36.1}, "Cl3": {"Vzz_1e21_V_per_m2": 35.5, "asymmetry": 0.11, "Vzz_axis": "along a (towards a neighbouring C)", "isotope": "35Cl", "quadrupole_coupling_size_MHz": 70.2, "highest_NQR_line_MHz": 35.2}}}, "ground_state": {"method": "r²SCAN+rVV10", "program": "dft", "energy_above_hull_meV_per_atom": 254, "magnetic_order": "none"}, "notes_on_the_results": {"notes": ["By Löwdin's projections, Cl1's p orbital along the axis of Vzz holds 1.28 electrons, and the two across it 1.94 each on average; Cl2's p orbital along the axis of Vzz holds 1.26 electrons, and the two across it 1.93 each on average; Cl3's p orbital along the axis of Vzz holds 1.27 electrons, and the two across it 1.94 each on average. These counts move charge from anions to cations, so they compare only between sites with like neighbours, and to about 0.03 electron. In our tests such counts followed large changes of a gradient, but not always those of about 10%.", "Where the asymmetry is near 1, Vzz's sign and axis say little.", "The remaining notes are on the crystal's structure and ground state.", "Its volume ends 5% smaller than in the measured structure from which it began. The calculation leaves out thermal and zero-point expansion."]}, "run_times": {"this_property": ["r²SCAN+rVV10 single point with electric field gradients (60 atoms, 60 k-points): 19 s on 16 vCPUs (AMD EPYC).", "r²SCAN+rVV10 single point (60 atoms, 60 k-points): 49 s on 16 vCPUs (Intel Xeon).", "Together these used 18 vCPU-minutes."]}}